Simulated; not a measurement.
{"formula": "BiMn2O5", "space_group": "Pbam", "property": "the electronic and static permittivities, Born charges and optical vibrations at Γ", "method": {"name": "the dielectric response, starting from the crystal as relaxed in PBE+U (U = 3.9 eV on Mn)", "program": "our DFT code", "run_in": "PBE+U", "as_run": ["Our DFT code calculated the response to a field and the vibrations at Γ by perturbation theory in PBE+U, for the relaxed crystal, in its magnetic order."], "by_quantity": ["birefringence: PBE+U, of the electrons alone, at long wavelengths; in size", "refractive index: PBE+U, of the electrons alone, at long wavelengths"], "in_general": "Perturbation theory gives the electronic permittivity and, except in most magnets, the Born charges. Where it can't take the ground state's functional, another stands in. Harmonic vibrations give the ions' part. Against measurements, r²SCAN's electronic permittivity was typically 5% off (HSE06's 2%), at worst 31% high or 66% low, and the top frequency 3%. Across 120 crystals, r²SCAN's static permittivity was typically 4% off below 20, and 21% above. Our DFT code gives the electrons' response and force constants. A repeat uses VASP. Our own scripts take slopes where runs give only forces or Berry phases, impose symmetry and sum rules, find the modes, and apply Gonze and Lee's formulas."}, "notes": ["Our DFT code calculated the response to a field and the vibrations at Γ by perturbation theory in PBE+U, for the relaxed crystal, in its magnetic order."], "caution": "Some of these results are doubtful; see the notes after them.", "structure": {"cell": {"a": 7.692, "b": 8.638, "c": 5.868}, "sites": [["Bi", "4g", 0.1581, 0.3359, 0], ["Mn", "4e", 0, 0, 0.2588], ["Mn", "4h", 0.0938, 0.6512, 0.5], ["O", "4f", 0, 0.5, 0.285], ["O", "4g", 0.1533, 0.0574, 0], ["O", "4h", 0.1431, 0.0739, 0.5], ["O", "8i", 0.1138, 0.7996, 0.251]], "relaxed_in": "PBE+U (U = 3.9 eV on Mn)", "starting_structure": "a measured one from the Crystallography Open Database"}, "values": {"electronic_permittivity": 8.85, "static_permittivity": 27.9, "refractive_index": 2.976, "birefringence": 0.371, "lowest_optical_vibration_at_Γ_in_cm⁻¹": 59, "highest_vibration_at_Γ_without_the_longitudinal_shift_in_cm⁻¹": 605, "highest_vibration_at_Γ_with_the_longitudinal_shift_in_cm⁻¹": 618}, "notes_on_the_results": {"notes": ["Electronic permittivity ε∞, with the ions held: 7.67 along a, 9.03 along b and 9.86 along c, with a mean of 8.85. Well below the gap and above the vibrations, the mean gives a refractive index of 2.976, and the birefringence is 0.371. In PBE+U, whose gaps are usually too narrow, the least direct gap is only 0.56 eV, and spin–orbit coupling is left out, so the index and the figures that follow from it may be far off.", "Born charges in e, as means over directions, with their range over an element's sites: Bi +5.02, Mn +3.29 to +3.55, O −2.76 to −1.76.", "Static permittivity, with the ions free and the cell held: 27.1 along a, 34.1 along b and 22.4 along c, with a mean of 27.9. Of the 19.0 that the ions add to the mean, 3.75 comes from the vibration at 90 cm⁻¹ (kinetic energy 51% Bi, 29% Mn and 19% O), 2.75 from that at 76 cm⁻¹ (74% Bi and 18% Mn) and 1.80 from that at 59 cm⁻¹ (64% Bi, 19% O and 17% Mn). The polar vibrations' mean frequency, weighted by what each adds and taken over inverse squares, is 105 cm⁻¹.", "Optical vibrations at Γ, without the longitudinal shift, run from 59 to 605 cm⁻¹, and number 93. The lowest one's kinetic energy is 64% Bi, 19% O and 17% Mn, and the highest one's 88% O and 11% Mn. With the field that a long polar wave brings, the highest frequency in any direction is 618 cm⁻¹, and that vibration's kinetic energy is 76% O and 23% Mn."], "on_the_method": {"caveats": ["In PBE+U, whose gaps are usually too narrow, the least direct gap is only 0.56 eV, and spin–orbit coupling is left out, so the index and the figures that follow from it may be far off."]}}, "run_times": {"this_calculation": ["Our DFT code, PBE+U DFPT Γ-point phonons, permittivity and Born charges with their ground state (32 atoms, 120 k-points, 480-point k-mesh for the field's response in a reduced basis, spin-polarised): 52 min on 32 vCPUs (AMD EPYC)."]}}